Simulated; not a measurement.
{"formula": "Y2Pt5B", "space_group": "Cm", "property": "plasma frequency and Fermi velocity", "method": {"name": "r²SCAN", "program": "The DFT code and BoltzTraP2 26.3.1", "known_error": "In our tests on 28 metals, its plasma frequencies missed the measured ones by 13% in the median and were mostly too high, most of all in the magnets Fe and FeSn, at 1.7 and 2.6 times the measured."}, "notes": ["BoltzTraP2 interpolated the bands from 398 irreducible k-points. The sums over the Fermi surface are at 300 K, without spin–orbit coupling. The plasma frequency is Drude's, unscreened. All electrons are taken to have one mean free path λ, which isn't calculated. Correlations that make electrons heavier are left out."], "structure": {"cell": {"a": 10.088, "b": 5.734, "c": 5.752, "beta": 119.43}, "sites": [["Y", "2a", 0, 0, 0], ["Y", "2a", 0.4994, 0, 0.4663], ["Pt", "2a", 0.0281, 0, 0.5284], ["Pt", "4b", 0.2454, 0.2439, 0.9698], ["Pt", "4b", 0.2569, 0.2467, 0.4926], ["B", "2a", 0.7901, 0, 0.2557]], "relaxed_in": "r²SCAN", "starting_structure": "a calculated one from the Alexandria database"}, "values": {"plasma_frequency_eV": 3.62, "rms_fermi_velocity_1e5_m_per_s": 6.52, "resistivity_times_mean_free_path_1e-16_ohm_m2": 26.4, "lowest_plasma_frequency_eV": 2.9, "highest_plasma_frequency_eV": 3.98, "resistivity_times_mean_free_path_along_best_axis_1e-16_ohm_m2": 22.6, "resistivity_times_mean_free_path_along_worst_axis_1e-16_ohm_m2": 34.2}, "ground_state": {"method": "r²SCAN", "program": "dft", "energy_above_hull_meV_per_atom": 65, "magnetic_order": "none"}, "notes_on_the_results": {"notes": ["The plasma frequency is 3.98 eV along b, 3.89 at 7° from the normal to the ab plane and 2.90 at 7° from a, with a root mean square of 3.62. On their own k-mesh, these sums have 0.21 states per eV and atom at the Fermi level.", "The resistivity times λ is 22.6 × 10⁻¹⁶ Ω m² along b, 25.0 at 9° from the normal to the ab plane and 34.2 at 9° from a, with a harmonic mean of 26.4."]}, "run_times": {"this_property": ["r²SCAN single point with band energies, 3 runs (8 atoms, 336 k-points): from 14 s (bands at 150 k-points) to 24 s (bands at 398 k-points) on 16 vCPUs (AMD EPYC), summing to 53 s.", "BoltzTraP2, band interpolation and Boltzmann transport, 2 runs (8 atoms, 5 bands): 8 s (150 irreducible k-points) and 9 s (398 irreducible k-points) on 4 vCPUs (Intel Xeon).", "Together these used 15 vCPU-minutes."]}}